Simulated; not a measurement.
{"formula": "Pt3AgB", "space_group": "C2/m", "property": "plasma frequency and Fermi velocity", "method": {"name": "r²SCAN", "program": "The DFT code and BoltzTraP2 26.3.1", "known_error": "In our tests on 28 metals, its plasma frequencies missed the measured ones by 13% in the median and were mostly too high, most of all in the magnets Fe and FeSn, at 1.7 and 2.6 times the measured."}, "notes": ["BoltzTraP2 interpolated the bands from 1036 irreducible k-points. The sums over the Fermi surface are at 300 K, without spin–orbit coupling. The plasma frequency is Drude's, unscreened. All electrons are taken to have one mean free path λ, which isn't calculated. Correlations that make electrons heavier are left out."], "structure": {"cell": {"a": 9.721, "b": 5.686, "c": 5.48, "beta": 106.94}, "sites": [["Pt", "4i", 0.0399, 0, 0.269], ["Pt", "8j", 0.2128, 0.246, 0.7306], ["Ag", "4i", 0.4633, 0, 0.7319], ["B", "4i", 0.1689, 0, 0.0015]], "relaxed_in": "r²SCAN", "starting_structure": "a calculated one from the Alexandria database"}, "values": {"plasma_frequency_eV": 5.3, "rms_fermi_velocity_1e5_m_per_s": 6.85, "resistivity_times_mean_free_path_1e-16_ohm_m2": 13.2, "lowest_plasma_frequency_eV": 5.02, "highest_plasma_frequency_eV": 5.72, "resistivity_times_mean_free_path_along_best_axis_1e-16_ohm_m2": 11.5, "resistivity_times_mean_free_path_along_worst_axis_1e-16_ohm_m2": 14.7}, "ground_state": {"method": "r²SCAN", "program": "dft", "energy_above_hull_meV_per_atom": 0, "magnetic_order": "none"}, "notes_on_the_results": {"notes": ["The plasma frequency is 5.72 eV at 7° from a, 5.12 along b and 5.02 at 7° from the normal to the ab plane, with a root mean square of 5.30. On their own k-mesh, these sums have 0.33 states per eV and atom at the Fermi level.", "The resistivity times λ is 11.5 × 10⁻¹⁶ Ω m² at 8° from the normal to the bc plane, 13.8 along b and 14.7 at 8° from c, with a harmonic mean of 13.2."]}, "run_times": {"this_property": ["r²SCAN single point with band energies, 5 runs (10 atoms, 336 k-points): from 9 s (bands at 150 k-points) to 26 s (bands at 320 k-points) on 16 vCPUs, summing to 96 s.", "BoltzTraP2, band interpolation and Boltzmann transport, 3 runs (10 atoms, 5 bands): from 9 s (150 irreducible k-points) to 12 s (1,036 irreducible k-points) on 4 vCPUs (AMD EPYC), summing to 30 s.", "Together these used 28 vCPU-minutes."]}}